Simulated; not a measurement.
{"formula": "Zr2MnGa", "space_group": "P4/mmm", "property": "magnetocrystalline anisotropy and orbital moments", "method": {"name": "r²SCAN with spin–orbit coupling, in the projected form, by second variation, summed by tetrahedra", "program": "dft", "known_error": "On 20 ferromagnetic metals in our tests, given their measured structures and orders, it had the measured easy direction for 16 and the anisotropy constant within a factor of two for 10, but another order can reverse its sign. r²SCAN has no unique form for spins that can tilt. On 60 random magnets with small cells, in the DFT code but with smearing, older PAW data and coarser k-meshes, the spin–orbit part in its multicollinear form, which we trust less, differed from the projected form's by a median of 21%, and had the other sign for 6. In the projected form, second variation came within 10% of self-consistent runs for 56 of the 58 of those that had both."}, "notes": ["These values belong to the calculated collinear order, which may well not be the real one, and another order would have others.", "The anisotropy is for 0 K, and includes the dipolar energy. We haven't tested the orbital moments against measurements.", "The remaining notes are on the crystal's structure and ground state.", "r²SCAN can give a metal moments that are too large, or that the real one lacks, and can choose the wrong order."], "caution": "The crystal's structure or ground state is in some doubt; see the notes after the results.", "values": {"anisotropy_constant_MJ_per_m3": 0.0002, "anisotropy_energy_meV_per_magnetic_atom": 0.0001, "easy_axis": "c", "direction_is_clear_of_the_k_point_error": false, "orbital_moments_μB": {"spins along c": {"Zr": -0.016, "Mn": -0.004}, "spins along a": {"Zr": -0.01, "Mn": 0.003}}}, "structure": {"cell": {"a": 3.11, "c": 7.83}, "sites": [["Zr", "2g", 0, 0, 0.2522], ["Mn", "1c", 0.5, 0.5, 0], ["Ga", "1d", 0.5, 0.5, 0.5]], "relaxed_in": "r²SCAN", "starting_structure": "a calculated one from the Alexandria database"}, "ground_state": {"method": "r²SCAN", "program": "dft", "energy_above_hull_meV_per_atom": 142, "magnetic_order": "antiferromagnetic"}, "notes_on_the_results": {"notes": ["In the calculated order, spins are parallel out to 6.95 Å, and opposed in all of the Mn–Mn pairs at 7.83 Å and in all at 8.42 Å. The real crystal's pattern can be another.", "Spin–orbit coupling is added to the collinear state by second variation. In r²SCAN the spin moments within atomic spheres are Zr ±0.37, Mn ±3.75 μB. The magnetic atoms are taken to be those of Mn.", "The easy axis comes out as c. Spins at right angles to it, along a, cost 0.0001 meV per magnetic atom more, so K = 0.0002 MJ/m³, to within about 0.0053 from the k-points and how they are summed. K is too near its error, so which direction is easier isn't settled.", "In meV per magnetic atom, the energy along a less that along c is made of +0.135 from spin–orbit coupling in second variation with smearing, +0.005 from removing the smearing and −0.140 from the dipolar fields between the atoms (without a sample's shape). Half the change in each element's spin–orbit energy is Zr +0.167, Mn −0.039, Ga +0.003. That splits what two elements cause together equally between them, and would add up to the first part if second order were exact.", "Orbital moments are means over a site's atoms, projected on orthogonalised (Löwdin) atomic orbitals, in second variation, and positive where parallel to the atom's spin.", "The dipolar part is summed over the spin density of the run without spin–orbit coupling. It leaves out each atom's field on itself, taking an atom to be all the points that lie nearest to it.", "In its projected form, r²SCAN sees the spin density only along the direction that is being tested, so a tilt of the spins away from that direction has no exchange field.", "The finest k-mesh has 2,304 points. The directions' energies are summed on it by tetrahedra, which have no smearing but converge more slowly with the k-mesh. The density, the spin and orbital moments and the elements' shares have a Gaussian smearing of 0.1 eV. The PAW data and the cutoff, of 528 eV, are the defaults of the DFT code.", "The remaining notes are on the crystal's structure and ground state.", "The crystal's relaxation moved far from the starting structure."]}, "run_times": {"this_property": ["r²SCAN single point (8 atoms, 288 k-points, spin-polarised): 10 s on 4 vCPUs (Intel Xeon).", "NumPy and SciPy, dipolar sum over the spin density: 2 s on 4 vCPUs (Intel Xeon).", "r²SCAN single point with force-theorem magnetic anisotropy, continued from the converged state (8 atoms, 288 k-points, 2,304-point k-mesh for the non-self-consistent bands, spin-polarised): 2.0 min on 4 vCPUs (Intel Xeon).", "Together these used 8.8 vCPU-minutes."]}}